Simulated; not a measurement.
{"material": "amorphous Sn₆₀Hf₂₄Ga₁₆ oxide", "family": "amorphous oxide semiconductors", "design": {"base": "Sn", "second": "Hf", "second_percent": 24, "third": "Ga", "third_percent": 16, "fourth": null, "fourth_percent": 0}, "nominal_atomic_percent": {"Ga": 5.48, "Hf": 8.22, "O": 65.75, "Sn": 20.55}, "method": "One cell of this glass, which learned potentials quenched from the melt and DFT then relaxed. One cell's values scatter about the glass's. Springs kept the hot anions from pairing. So fast a quench leaves more disorder than a real glass has, and the composition may really crystallise or unmix. VASP then calculated the cells in r²SCAN+rVV10 at one k-point, without spin. A cell counts as relaxed if no force is over 0.15 eV/Å. A learned potential proposes how the ions follow a strain or a field, and directions in which it slides are pinned. That can leave one cell's modulus a fifth too high. The moduli are Voigt's averages, an upper bound. Neighbours are counted within 1.32 times the cation's usual distance to its three nearest anions, and their means are over the cations. The mean bond length averages each kind of bond's median. The formation energy is from the elements' crystals and molecules, whose runs had their own cutoff and k-meshes, with no correction. The electrons' responses are plain r²SCAN's. ε∞ is from our DFT code, by perturbation theory on a 3×3×3 mesh, with the cells as VASP had relaxed them. The ions' part of κ is VASP's, with Born charges from a finite field at one k-point. The spectrum is VASP's, of independent electrons on a 3×3×3 mesh, with the empty bands raised by HSE06's shift. Tauc's line is fitted where α is 30,000 to 200,000 per cm, and no gap is given where it ends well below the cells' lowest transitions. The index is at 633 nm, from our DFT code's ε∞, with that spectrum's dispersion.", "check_against_measurements": {"summary": "Against measurements on dense films and bulk glasses of oxides and oxynitrides, this method's mean error, and its root-mean-square error in a change, were: density 1% low and 5% (45 cases); Young's modulus 18% low and 21% (29 cases); index 1% high and 3% (34 cases); dielectric constant κ 3% low and 37% (76 cases); Tauc gap 13% low and 23% (31 cases, and 1 with no value). Over amorphous materials of all sorts, they were 1% high and 2% for 50 bond lengths, and 1% high and 13% for 53 coordination numbers. No formation energy or thermal conductivity was compared. Those cases had ε∞ from VASP's finite field at one k-point, so the index and κ with our DFT code's ε∞ haven't been compared with measurements.", "properties": {"density": {"bar": "met", "least_change_taken_as_resolved": "12%"}, "Young's modulus": {"bar": "missed, with an error in a change of 21% (23% among films), against a bar of 11% and 64% for predicting no change", "least_change_taken_as_resolved": "26%"}, "refractive index": {"bar": "missed, with an error in a change of 4.1% among films, against a bar of 3.5% and 19% for predicting no change", "least_change_taken_as_resolved": "7%"}, "dielectric constant κ": {"bar": "missed, with an error in a change of 37% (45% among films), against a bar of 15% and 90% for predicting no change", "least_change_taken_as_resolved": "57%"}, "mean bond length": {"bar": "missed, with an error in a change of 2.7% among films, against a bar of 2% and 22% for predicting no change", "least_change_taken_as_resolved": "4%"}, "mean coordination number": {"bar": "missed, with an error in a change of 13% (15% among films), against a bar of 10% and 69% for predicting no change", "least_change_taken_as_resolved": "17%"}}}, "atoms_in_the_cell": {"Ga": 6, "Hf": 8, "O": 67, "Sn": 21}, "density_g_per_cm3": 7.137, "youngs_modulus_gpa": 142.7, "mean_coordination": 5.886, "mean_bond_length_angstrom": 2.063, "formation_energy_ev_per_atom": -2.25, "static_dielectric_constant": 13.786, "refractive_index": 2.086, "bulk_modulus_gpa": 130.306, "shear_modulus_gpa": 54.157, "electronic_dielectric_constant": 4.194, "hse06_gap_between_levels_at_gamma_ev": 2.695, "failures": [], "structure_from_the_learned_potential": {"cubic_cell_side_angstrom": 10.819, "positions_angstrom": {"Ga": [[2.69, 0.256, 9.353], [5.901, 1.705, 6.24], [10.385, 1.595, 8.962], [8.57, 1.33, 4.4], [5.257, 9.641, 10.694], [4.477, 8.284, 8.143]], "Hf": [[1.064, 6.476, 2.171], [9.114, 6.445, 4.379], [4.478, 5.009, 7.666], [3.453, 7.1, 5.004], [7.546, 3.416, 9.104], [6.522, 4.562, 5.078], [2.607, 6.905, 10.102], [1.075, 7.037, 7.136]], "O": [[10.032, 0.423, 1.317], [8.341, 4.779, 10.554], [5.503, 3.857, 9.091], [9.761, 7.413, 2.391], [5.812, 9.384, 8.927], [7.134, 2.351, 4.899], [5.719, 3.572, 6.619], [8.958, 7.496, 9.121], [5.688, 6.708, 8.245], [0.363, 3.011, 10.04], [10.687, 8.839, 7.256], [4.446, 6.658, 3.161], [0.492, 3.616, 5.765], [10.178, 6.374, 6.153], [8.592, 4.563, 5.249], [10.478, 5.368, 3.348], [1.694, 8.125, 0.916], [0.499, 3.066, 1.853], [0.895, 0.015, 9.598], [2.979, 3.731, 7.063], [9.788, 8.772, 0.289], [8.157, 10.684, 2.933], [10.209, 1.925, 3.888], [0.474, 5.164, 8.114], [9.054, 10.812, 5.611], [7.721, 9.078, 7.331], [0.968, 2.06, 7.734], [8.881, 2.121, 10.327], [3.753, 10.019, 3.932], [4.06, 8.19, 10.172], [2.151, 4.979, 3.29], [8.296, 2.925, 2.009], [3.134, 4.929, 9.444], [4.278, 0.388, 10.406], [10.623, 5.664, 0.596], [4.532, 8.509, 6.178], [7.508, 7.081, 5.752], [9.416, 8.534, 4.574], [2.592, 5.77, 0.983], [6.532, 2.468, 0.039], [6.601, 8.619, 3.616], [1.895, 8.572, 5.776], [1.525, 0.291, 5.812], [5.29, 3.892, 3.593], [2.013, 2.246, 3.954], [6.252, 10.713, 5.231], [2.94, 2.131, 9.305], [6.681, 1.458, 7.999], [4.022, 1.236, 6.109], [2.136, 7.724, 3.385], [7.993, 5.065, 7.86], [2.094, 6.014, 5.756], [4.195, 3.068, 1.332], [9.182, 2.829, 7.932], [0.972, 7.636, 9.201], [7.275, 7.63, 0.832], [2.258, 0.247, 1.59], [3.235, 9.904, 8.03], [0.441, 10.035, 3.422], [7.394, 5.8, 3.437], [9.339, 10.811, 8.794], [4.829, 9.286, 1.686], [3.126, 6.907, 7.961], [5.686, 5.219, 1.316], [7.137, 10.479, 10.748], [6.137, 1.209, 2.219], [4.918, 5.766, 5.732]], "Sn": [[4.585, 2.444, 10.297], [0.594, 3.717, 3.814], [8.99, 6.826, 0.212], [6.229, 6.981, 2.342], [2.746, 9.266, 2.226], [7.378, 10.553, 8.684], [9.876, 3.705, 0.582], [10.537, 9.213, 9.266], [3.316, 10.126, 6.005], [9.801, 4.448, 6.885], [2.101, 2.235, 6.026], [7.621, 9.185, 5.355], [6.28, 3.313, 1.937], [3.845, 4.85, 2.258], [9.674, 9.409, 2.256], [5.656, 10.406, 3.275], [0.773, 1.113, 2.54], [8.021, 1.04, 1.086], [7.571, 7.04, 7.766], [1.723, 3.698, 8.742], [0.056, 9.769, 5.489]]}}, "structure_relaxed_by_dft": {"cubic_cell_side_angstrom": 10.798, "positions_angstrom": {"Ga": [[2.685, 0.256, 9.361], [5.891, 1.715, 6.231], [10.371, 1.582, 8.951], [8.559, 1.344, 4.386], [5.274, 9.604, 10.68], [4.463, 8.263, 8.124]], "Hf": [[1.056, 6.452, 2.172], [9.092, 6.433, 4.358], [4.468, 5.0, 7.656], [3.429, 7.079, 4.988], [7.521, 3.397, 9.081], [6.506, 4.583, 5.069], [2.598, 6.892, 10.086], [1.055, 7.022, 7.117]], "O": [[10.024, 0.431, 1.31], [8.318, 4.778, 10.554], [5.485, 3.843, 9.089], [9.718, 7.393, 2.391], [5.8, 9.366, 8.895], [7.115, 2.364, 4.878], [5.732, 3.583, 6.627], [8.931, 7.481, 9.098], [5.673, 6.686, 8.233], [0.366, 3.016, 10.023], [10.665, 8.832, 7.242], [4.422, 6.661, 3.145], [0.484, 3.588, 5.758], [10.131, 6.364, 6.151], [8.578, 4.548, 5.23], [10.462, 5.351, 3.345], [1.677, 8.111, 0.906], [0.514, 3.069, 1.842], [0.884, 0.013, 9.602], [2.978, 3.721, 7.045], [9.763, 8.754, 0.288], [8.152, 10.667, 2.928], [10.207, 1.92, 3.87], [0.472, 5.147, 8.096], [9.038, 10.795, 5.595], [7.703, 9.048, 7.302], [0.98, 2.035, 7.724], [8.867, 2.117, 10.304], [3.736, 10.007, 3.926], [4.062, 8.167, 10.167], [2.15, 4.974, 3.287], [8.293, 2.93, 2.017], [3.131, 4.929, 9.428], [4.289, 0.382, 10.4], [10.614, 5.671, 0.581], [4.534, 8.49, 6.159], [7.468, 7.035, 5.722], [9.403, 8.51, 4.576], [2.59, 5.758, 0.985], [6.536, 2.467, 0.047], [6.591, 8.614, 3.603], [1.89, 8.546, 5.769], [1.522, 0.291, 5.784], [5.272, 3.899, 3.592], [2.034, 2.239, 3.941], [6.231, 10.698, 5.231], [2.935, 2.129, 9.307], [6.668, 1.463, 8.003], [4.013, 1.238, 6.107], [2.11, 7.713, 3.377], [7.978, 5.045, 7.857], [2.064, 5.988, 5.734], [4.188, 3.06, 1.332], [9.164, 2.807, 7.913], [0.963, 7.615, 9.178], [7.246, 7.633, 0.815], [2.265, 0.247, 1.56], [3.22, 9.884, 8.022], [0.454, 10.013, 3.406], [7.373, 5.786, 3.408], [9.318, 10.775, 8.767], [4.824, 9.248, 1.696], [3.104, 6.888, 7.937], [5.676, 5.217, 1.304], [7.131, 10.455, 10.729], [6.129, 1.215, 2.224], [4.888, 5.753, 5.718]], "Sn": [[4.587, 2.427, 10.286], [0.606, 3.705, 3.812], [8.959, 6.81, 0.205], [6.201, 6.983, 2.325], [2.735, 9.247, 2.217], [7.365, 10.526, 8.66], [9.865, 3.706, 0.579], [10.517, 9.192, 9.253], [3.311, 10.103, 6.002], [9.78, 4.426, 6.872], [2.096, 2.227, 6.019], [7.603, 9.166, 5.336], [6.279, 3.318, 1.942], [3.841, 4.837, 2.253], [9.668, 9.395, 2.242], [5.634, 10.396, 3.271], [0.79, 1.118, 2.52], [8.013, 1.045, 1.083], [7.555, 7.015, 7.737], [1.725, 3.69, 8.728], [0.053, 9.756, 5.477]]}}, "run_times": ["r²SCAN response to a field in our DFT code, 4 runs (97 to 102 atoms): 30 to 41 s each on one H100."]}